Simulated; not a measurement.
{"reaction": "[Ge(NH2)2]2 → 2 Ge(NH2)2", "what": "Splitting the dimer of diamidogermanium, in the gas", "ligands": {"NH2": "amido"}, "about": "Each species is calculated as one uncharged molecule in vacuum, in its lowest form found, whatever its form in a real solid, liquid or vapour. Molecules are chosen to fill series, and some have never been made.", "series": ["Splitting the dimer of M(NH2)2, in the gas", "Splitting the dimer of GeZ2, in the gas"], "method": {"program": "The DFT code, in Gaussian basis sets, with all electrons and scalar relativity (X2C).", "structures": "Shapes, conformers and spins were searched with the learned potential OrbMol-v2. The lowest few of each spin were then relaxed in PBE0-D3(BJ), which also gave the harmonic vibrations. That used x2c-TZVPPall on C and H, and the energies' basis on other atoms.", "energies": "Single points on those structures, each with a search for lower electronic states, in x2c-TZVPPall (quadruple zeta from K on) with added diffuse functions, and with no counterpoise correction. Open shells are unrestricted, and so is a singlet where that lowers it. Each species has the spin that is lowest in ωB97M-V, which is the main method. ωB97M(2) is a double hybrid.", "CCSD(T)": "On restricted Hartree–Fock orbitals, in x2c-TZVPPall, plus MP2's change on going to x2c-QZVPPall with added diffuse functions. Hf to Hg instead have cc-pwCVTZ-PP and cc-pwCVQZ-PP, with core potentials. The valence is correlated, with any shells just under it, and the rest is frozen. It isn't extrapolated to a complete basis.", "thermal_terms": "An ideal gas at 1 bar, of rigid rotors with PBE0-D3(BJ)'s unscaled harmonic vibrations. The entropy of modes under about 100 cm⁻¹ is damped by Grimme's formula. Only one conformer counts, so entropies and free energies of floppy molecules are rough. All the methods share these terms, and the spin–orbit shift.", "charges_and_bond_orders": "Intrinsic charges and spin populations come from the DFT code's own form of intrinsic atomic orbitals, and bond orders are Wiberg–Mayer indices in similar orbitals.", "spin_orbit_coupling": "Only degenerate radicals' first-order lowering is counted, from their PBE0 orbitals, or for a free atom from the DFT code's built-in PBE atom."}, "check_against_measurements": "This reaction counts as unchecked, as the check had too few cases like it. On 20 measured enthalpies of splitting dimers (halides of Li, Na, K, Al, Ga, In, Sn and Fe, and Al2Me6), ωB97M-V is off by a mean of 5 kJ/mol (3.1%), and passes the marks that were set beforehand.", "check_of_the_search": "Of 139 random reactions that were searched again, with 2.5 times the effort and other random starts, 0 of 263 species and 2 of 32 saddles came out over 4 kJ/mol lower. The largest fall in a barrier was 41 kJ/mol (13%). The reaction enthalpies moved by a mean of 0.1 kJ/mol (0.04%). That leaves out 1 whose repeat hadn't ended.", "products_less_reactants": {"enthalpy_at_298_K_kJ_per_mol": {"ωB97M-V": 73.8, "PBE0-D3(BJ)": 82.5, "r²SCAN-D4": 79.9, "ωB97M(2)": 76.5, "CCSD(T)": 79.2}, "agreement": "The 5 values agree on its sign. They span 9 kJ/mol, or 12% of ωB97M-V's.", "its_parts_kJ_per_mol": {"ωB97M-V electronic energy": 83.8, "spin–orbit shift": 0.0, "PBE0-D3(BJ) zero-point energy": -13.7, "heating to 298 K": 3.7}, "PBE0-D3(BJ)_entropy_at_298_K_J_per_mol_K": 185, "ωB97M-V_Gibbs_energy_at_1_bar_kJ_per_mol": {"298 K": 19, "500 K": -20, "700 K": -58}, "D3(BJ)_dispersion's_part_of_PBE0's_value_kJ_per_mol": 16.4}, "ceilings_on_the_rate": {"method": "A rough ceiling, as no path was searched: the equilibrium constant, times the rate at which the two products would rejoin if every collision of hard spheres 5 Å across did so, and at most kT/h. A barrier to rejoining, a change of spin or the need to line up makes the real rate lower, perhaps by powers of ten. It's the forward rate alone, in the high-pressure limit, so a small molecule at a reactor's pressure can be far slower, and a surface far faster. The rates aren't checked against measurements, and an error of 10 kJ/mol changes one 8-fold at 300 °C. The methods share their entropies, whose error can be tenfold too, and isn't in the spread.", "200 °C": {"log10_of_the_rate_per_s": {"ωB97M-V": 11.1, "PBE0-D3(BJ)": 10.1, "r²SCAN-D4": 10.4, "ωB97M(2)": 10.8, "CCSD(T)": 10.5}, "spread_across_methods_in_powers_of_ten": 1.0, "in_ωB97M-V": {"set_by": "the products' parting", "ΔH_kJ_per_mol": 73, "log10_of_the_prefactor_of_exp(−ΔH/RT)_per_s": 19.1}}, "300 °C": {"log10_of_the_rate_per_s": {"ωB97M-V": 12.5, "PBE0-D3(BJ)": 11.7, "r²SCAN-D4": 11.9, "ωB97M(2)": 12.2, "CCSD(T)": 12.0}, "spread_across_methods_in_powers_of_ten": 0.8, "in_ωB97M-V": {"set_by": "the products' parting", "ΔH_kJ_per_mol": 72, "log10_of_the_prefactor_of_exp(−ΔH/RT)_per_s": 19.1}}, "400 °C": {"log10_of_the_rate_per_s": {"ωB97M-V": 13.1, "PBE0-D3(BJ)": 12.8, "r²SCAN-D4": 13.0, "ωB97M(2)": 13.1, "CCSD(T)": 13.0}, "spread_across_methods_in_powers_of_ten": 0.4, "at the cap that kT/h sets": ["ωB97M-V", "ωB97M(2)"]}}, "species": [{"species": "[Ge(NH2)2]2", "name": "diamidogermanium dimer", "formula": "H8Ge2N4", "spin": "singlet", "starts_relaxed": {"by the learned potential": 64, "by DFT, until clearly higher": 4}, "in_PBE0-D3(BJ)": {"bonds_to_the_centre": [{"ligand": "NH2", "count": 2, "distances_Å": {"Ge–N": 1.876}, "bond_order": 0.95, "relaxed_force_constant_N_per_m": 222, "ligand's_intrinsic_charge_e": -0.37}, {"ligand": "NH2", "count": 2, "binds": "bridging", "distances_Å": {"Ge–N": [2.043, 2.065]}, "sum_of_those_bonds'_orders": 1.25, "ligand's_intrinsic_charge_e": -0.2}], "angles_degrees": {"N–Ge–N": [80, 92, 95]}, "distance_between_the_centres_Å": 3.147, "bond_order_between_the_centres": 0.04, "centre's_charge_e": {"intrinsic": 0.57, "Bader": 1.12}, "dipole_moment_D": 0.28, "highest_filled_level_eV": -5.65, "orbital_gap_eV": 5.12, "zero_point_energy_kJ_per_mol": 279.2, "entropy_at_298_K_J_per_mol_K": 404, "strongest_harmonic_infrared_bands_[cm⁻¹,km/mol]": [[433, 130], [467, 137], [846, 93], [902, 178], [1564, 126]], "atoms_Å": "Ge 0.000 0.000 0.000; N 0.658 -1.747 -0.183; H 1.185 -1.906 -1.029; H 1.134 -2.190 0.590; N 0.674 0.228 1.915; H 0.921 1.183 2.144; H 1.477 -0.354 2.128; Ge -0.958 -0.488 2.958; N -0.245 -2.222 3.012; H -0.317 -2.822 2.201; H -0.501 -2.750 3.833; N -1.656 -0.656 1.045; H -2.492 -0.112 0.873; H -1.853 -1.613 0.772"}}, {"species": "Ge(NH2)2", "name": "diamidogermanium", "formula": "H4GeN2", "spin": "singlet", "spins_tried": ["singlet", "triplet"], "starts_relaxed": {"by the learned potential": 38, "by DFT, until clearly higher": 6}, "in_PBE0-D3(BJ)": {"bonds_to_the_centre": [{"ligand": "NH2", "count": 2, "distances_Å": {"Ge–N": 1.824}, "bond_order": 1.1, "relaxed_force_constant_N_per_m": 355, "ligand's_intrinsic_charge_e": -0.31}], "angles_degrees": {"N–Ge–N": [97]}, "centre's_charge_e": {"intrinsic": 0.62, "Bader": 1.12}, "dipole_moment_D": 1.29, "highest_filled_level_eV": -7.0, "orbital_gap_eV": 6.24, "zero_point_energy_kJ_per_mol": 132.8, "entropy_at_298_K_J_per_mol_K": 295, "strongest_harmonic_infrared_bands_[cm⁻¹,km/mol]": [[308, 363], [659, 52], [680, 128], [798, 56], [3713, 47]], "atoms_Å": "Ge 0.000 0.000 0.000; N 0.801 -1.569 -0.472; H 1.735 -1.684 -0.833; H 0.316 -2.445 -0.385; N 1.398 1.100 -0.402; H 1.331 2.094 -0.266; H 2.296 0.825 -0.767"}}], "notes_on_the_results": {"remarks": ["The dimer is bridged by 2 NH2."]}, "run_times": ["search over shapes, conformers and spins, with the learned potential OrbMol-v2, 2 runs (7 to 14 atoms): 39 to 121 s each on 4 vCPUs (AMD EPYC).", "PBE0-D3(BJ) relaxations and vibrations, in the DFT code (14 atoms): 454 s on 8 vCPUs (AMD EPYC).", "single points in four functionals, with PBE0's charges and bond orders, in the DFT code (14 atoms): 109 s on 8 vCPUs (AMD EPYC).", "PBE0-D3(BJ) relaxations and vibrations, in the DFT code (7 atoms): 192 s on 4 vCPUs (AMD EPYC).", "single points in four functionals, with PBE0's charges and bond orders, in the DFT code (7 atoms): 32 s on 4 vCPUs (AMD EPYC).", "CCSD(T) in a triple-zeta basis, and MP2 in a quadruple-zeta one, in the DFT code (14 atoms): 145 s on 16 vCPUs (AMD EPYC).", "CCSD(T) in a triple-zeta basis, and MP2 in a quadruple-zeta one, in the DFT code (7 atoms): 15 s on 8 vCPUs (AMD EPYC)."]}